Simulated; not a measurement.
{"formula": "C13H11BrF3NO4", "space_group": "P-1", "property": "orbital make-up of the electronic states", "method": {"name": "r²SCAN+rVV10, with Löwdin's projections of the states", "program": "our DFT code", "known_error": "In our tests on 61 crystals, our DFT code and VASP agreed within 0.05 eV on a centre and 1 point on a share nine times in ten, but another choice of orbitals often changes a share by 10 to 60% of itself, and typically moves a centre by 0.1 eV, or by 0.3 for an early metal's d and 0.7 for a metal's p."}, "notes": ["Our DFT code projects the states on free atoms' orbitals, made orthogonal by Löwdin's method, and our own script averages over energy, so counts and shares are approximate.", "A shell's centre is the mean energy of the middle 80% of its filled states, over all its element's atoms, and its marks are the means around their 10% and 90% points. Its count includes its share of the bonds, so a formally empty shell has one too.", "What a shell has below the lowest energy that is counted, as in the 2s bands of N, O and F, is left out, so its count can be short.", "Energies are from the valence-band top, and states are counted down to −12 eV. A shell may have gaps between its marks, so its centre is a mean and needn't be a level. Weight in a distant band can pull a mark far out, and the centre too.", "The shares of the highest filled and the lowest empty state are means over any states that are degenerate with them. Those within 0.3 eV can differ, since a flatter band nearby can outweigh that state.", "The rest of the states lies in shells that aren't named, such as most elements' outer s, or in no orbital, as between the atoms.", "These states are calculated without spin–orbit coupling, which would split Br 4p.", "The remaining notes are on the crystal's structure and ground state.", "In a crystal of molecules, the gap in r²SCAN+rVV10 was typically 35 to 45% narrower than by G₀W₀ in our tests."], "caution": "The crystal's structure or ground state is in some doubt; see the notes after the results.", "structure": {"cell": {"a": 9.995, "b": 8.441, "c": 9.864, "alpha": 73.96, "beta": 59.68, "gamma": 85.11}, "sites": [["C", "2i", -0.0065, 0.4795, 0.2319], ["C", "2i", 0.1115, 0.2289, 0.5089], ["C", "2i", 0.1368, 0.565, 0.79], ["C", "2i", 0.137, 0.3695, 0.3643], ["C", "2i", 0.2734, 0.1487, 0.0621], ["C", "2i", 0.3009, 0.5966, 0.6359], ["C", "2i", 0.3068, 0.4087, 0.84], ["C", "2i", 0.3249, 0.0553, 0.1647], ["C", "2i", 0.3578, 0.2936, 0.9436], ["C", "2i", 0.3586, 0.7794, 0.5761], ["C", "2i", 0.4483, 0.7566, 0.9726], ["C", "2i", 0.501, 0.6632, 0.0736], ["C", "2i", 0.4627, 0.1038, 0.1485], ["H", "2i", -0.0041, 0.7608, 0.382], ["H", "2i", 0.1063, 0.1106, 0.4867], ["H", "2i", 0.1042, 0.6698, 0.8429], ["H", "2i", 0.1332, 0.4901, 0.3861], ["H", "2i", 0.2069, 0.2314, 0.5323], ["H", "2i", 0.2468, 0.3655, 0.2542], ["H", "2i", 0.2587, 0.9432, 0.2548], ["H", "2i", 0.338, 0.7209, 0.9897], ["H", "2i", 0.4138, 0.5306, 0.4334], ["H", "2i", 0.4356, 0.5518, 0.166], ["H", "2i", 0.4983, 0.9702, 0.771], ["O", "2i", 0.013, 0.351, 0.3321], ["O", "2i", 0.0696, 0.6096, 0.1636], ["O", "2i", 0.1543, 0.429, 0.904], ["O", "2i", 0.3039, 0.548, 0.5116], ["N", "2i", 0.3979, 0.4992, 0.6955], ["Br", "2i", 0.0954, 0.0613, 0.0794], ["F", "2i", 0.2727, 0.8764, 0.5222], ["F", "2i", 0.3522, 0.8322, 0.6959], ["F", "2i", 0.4933, 0.1968, 0.547]], "relaxed_in": "r²SCAN+rVV10", "starting_structure": "a measured one from the Crystallography Open Database"}, "values": {"filled_shells": {"C 2p": {"electrons_per_atom": 2.5, "centre_eV": -5.01, "lower_mark_eV": -9.5, "upper_mark_eV": -1.3}, "H 1s": {"electrons_per_atom": 0.7, "centre_eV": -5.09, "lower_mark_eV": -9.6, "upper_mark_eV": -2.3}, "O 2p": {"electrons_per_atom": 4.5, "centre_eV": -3.89, "lower_mark_eV": -8.4, "upper_mark_eV": -0.9}, "N 2p": {"electrons_per_atom": 3.7, "centre_eV": -3.5, "lower_mark_eV": -9.0, "upper_mark_eV": -0.7}, "Br 4p": {"electrons_per_atom": 5.0, "centre_eV": -1.82, "lower_mark_eV": -5.1, "upper_mark_eV": -0.3}, "F 2p": {"electrons_per_atom": 5.2, "centre_eV": -5.82, "lower_mark_eV": -9.5, "upper_mark_eV": -4.1}}, "shares_within_0.3_eV_of_the_valence_band_top_percent": {"C 2p": 59, "Br 4p": 38, "N 2p": 1, "O 2p": 1, "the rest": 1}, "shares_within_0.3_eV_of_the_conduction_band_bottom_percent": {"C 2p": 75, "N 2p": 14, "O 2p": 5, "Br 4p": 1, "H 1s": 1, "the rest": 4}, "shares_of_the_highest_filled_state_percent": {"C 2p": 68, "Br 4p": 30, "N 2p": 1, "O 2p": 1, "the rest": 1}, "shares_of_the_lowest_empty_state_percent": {"C 2p": 74, "N 2p": 14, "O 2p": 5, "H 1s": 1, "Br 4p": 1, "the rest": 4}}, "ground_state": {"method": "r²SCAN+rVV10", "program": "our DFT code", "energy_above_hull_meV_per_atom": 291, "magnetic_order": "none"}, "notes_on_the_results": {"notes": ["The remaining notes are on the crystal's structure and ground state.", "The crystal's relaxation moved far from the starting structure.", "Its volume ends 5% smaller and its cell's b ends 11% shorter than in the measured structure from which it began. The calculation leaves out thermal and zero-point expansion."]}, "run_times": {"this_property": ["Our DFT code, r²SCAN+rVV10 single point with density of states (66 atoms, 3×3×3 k-mesh, 7×7×7 k-mesh for the density of states): 4.9 min on 16 vCPUs (Intel Xeon)."]}}